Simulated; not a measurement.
{"formula": "BaLaIn2", "space_group": "P4/mmm", "property": "Bader charges", "method": {"name": "r²SCAN, with Bader's analysis of the density", "program": "our DFT code", "known_error": "In our tests on over 100 crystals, our DFT code's and VASP's mean charges of an element differed by 0.01 e in the median, and by about 0.3 e at most, in perchlorates, where our DFT code's match a calculation with all the electrons."}, "notes": ["A Bader charge is not an oxidation state: in a salt it's usually smaller, and in an alloy it also counts how the atoms share the space.", "Our own script averages the atoms' charges, and gives any maximum of the density on a bond between two like atoms of a non-metal or metalloid to those atoms.", "Electrons between the atoms, as in an electride, count as an atom's unless the density has a maximum there."], "values": {"mean_charges_e": {"Ba": 1.12, "La": 1.22, "In": -1.17}, "mean_basin_volumes_Å3": {"Ba": 31.1, "La": 26.9, "In": 40.5}}, "structure": {"cell": {"a": 4.135, "c": 8.129}, "sites": [["Ba", "1a", 0, 0, 0], ["La", "1b", 0, 0, 0.5], ["In", "2h", 0.5, 0.5, 0.2847]], "relaxed_in": "r²SCAN", "starting_structure": "a calculated one from the Alexandria database"}, "ground_state": {"method": "r²SCAN", "program": "our DFT code", "energy_above_hull_meV_per_atom": 36, "magnetic_order": "none"}, "run_times": {"this_property": ["Our DFT code, r²SCAN single point with Bader charges (4 atoms, 1,536 k-points): 14 s on 4 vCPUs (AMD EPYC)."]}}